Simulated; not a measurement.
{"formula": "NdOBr", "space_group": "P4/nmm", "property": "Seebeck coefficient against doping and temperature", "of": {"carriers": "holes"}, "method": {"name": "Boltzmann equation at a constant relaxation time, on r²SCAN's bands with spin–orbit coupling", "program": "VASP 6.6.1 and BoltzTraP2 26.3.1", "known_error": "In our only tests with gaps over 1 eV in r²SCAN, on three oxides and TiCoSb, whose gaps reach 2.2 eV, it fell short of all 14 measured coefficients, typically by a third. Our checks add no k-points between the lines that a note describes, so a value can occasionally be off by several times what they show, above all where many bands cross near an edge, as in a supercell."}, "notes": ["The bands are VASP's, with its own PAW files, since our DFT code can't give spin–orbit coupling with the PAW files that we made to hold 4f in the core. So their gap without the coupling can differ from the ground state's.", "Each mass is that of one parabolic band with as many holes and the same conductivity or Seebeck coefficient.", "The values without an axis are for grains of all orientations side by side.", "While one sign of carrier conducts, the coefficient depends on how the relaxation time changes with energy, and not on its length. The second set of values has scattering in proportion to the density of states, which in doped crystals missed measurements by more, nearly always falling short, and sometimes had the wrong sign.", "Doping only moves the Fermi level in the static crystal's bands, which is crude at 10²¹ per cm³. Phonon drag and polarons are left out, and whether the crystal can be so doped or so heated isn't calculated.", "The remaining notes are on the crystal's structure and ground state.", "Nd is calculated as trivalent, with its 4f electrons held in the core, so their moment and levels are left out. Its PAW file is pslibrary's, regenerated with an added f projector that was set by agreement with VASP.", "The gap in r²SCAN is usually too narrow, but the 4f levels that are left out, above all Pr's and Tb's, can really lie inside a wide gap, and make the real one narrower still."], "caution": "Some of these results are doubtful; see the notes after them.", "values": {"net_doping_per_cm3": [1e+18, 1e+19, 1e+20, 1e+21], "seebeck_coefficient_microvolt_per_K": {"300 K": [606, 410, 228, 82], "600 K": [711, 513, 317, 137], "900 K": [765, 566, 369, 182]}, "seebeck_coefficient_with_scattering_by_density_of_states_microvolt_per_K": {"300 K": [507, 313, 148, 41], "600 K": [633, 435, 245, 87], "900 K": [696, 497, 302, 124]}, "seebeck_coefficient_by_axis_microvolt_per_K": {"a": {"300 K": [618, 422, 236, 87], "600 K": [722, 524, 329, 149], "900 K": [778, 580, 382, 194]}, "c": {"300 K": [588, 392, 214, 71], "600 K": [689, 491, 295, 109], "900 K": [735, 536, 339, 148]}}, "conductivity_over_relaxation_time_1e18_per_ohm_m_s": {"300 K": [0.015, 0.15, 1.5, 14], "600 K": [0.013, 0.13, 1.3, 12], "900 K": [0.012, 0.12, 1.1, 11]}, "conductivity_over_relaxation_time_by_axis_1e18_per_ohm_m_s": {"a": {"300 K": [0.014, 0.14, 1.4, 13], "600 K": [0.013, 0.13, 1.3, 13], "900 K": [0.012, 0.12, 1.2, 11]}, "c": {"300 K": [0.018, 0.18, 1.7, 14], "600 K": [0.014, 0.14, 1.4, 11], "900 K": [0.011, 0.11, 1.0, 8.7]}}, "fermi_level_below_the_valence_band_top_eV": {"300 K": [-0.11, -0.05, 0.02, 0.14], "600 K": [-0.29, -0.17, -0.04, 0.11], "900 K": [-0.49, -0.31, -0.13, 0.08]}, "conductivity_mass_in_electron_masses": {"300 K": [1.9, 1.9, 1.9, 2.1], "600 K": [2.1, 2.1, 2.1, 2.3], "900 K": [2.4, 2.4, 2.4, 2.7]}, "seebeck_mass_in_electron_masses": {"300 K": [2.4, 2.4, 2.6, 2.9], "600 K": [2.7, 2.7, 2.7, 2.7], "900 K": [2.7, 2.7, 2.7, 2.7]}, "highest_power_factor_over_relaxation_time_1e10_W_per_m_K2_s": {"300 K": 10, "600 K": 23, "900 K": 35}, "doping_at_that_power_factor_per_cm3": {"300 K": 4e+20, "600 K": 7e+20, "900 K": 1e+21}, "seebeck_coefficient_at_that_power_factor_microvolt_per_K": {"300 K": 128, "600 K": 159, "900 K": 182}, "gap_of_these_bands_eV": 4.84}, "structure": {"origin_choice": 2, "cell": {"a": 4.013, "c": 8.189}, "sites": [["Nd", "2c", 0.25, 0.25, 0.1462], ["O", "2a", 0.75, 0.25, 0], ["Br", "2c", 0.25, 0.25, 0.6584]], "relaxed_in": "r²SCAN", "starting_structure": "a measured one from the Crystallography Open Database"}, "ground_state": {"method": "r²SCAN", "program": "our DFT code", "energy_above_hull_meV_per_atom": 0, "magnetic_order_without_4f_moments": "none"}, "notes_on_the_results": {"notes": ["The bands have a gap of 4.84 eV, against a gap of 4.96 eV without spin–orbit coupling. The 4f electrons of Nd are held in the core. That leaves out their moments, which would scatter the carriers, and their levels, which may lie in the gap and trap them.", "Within 0.3 eV of their top, the valence bands have maxima at Γ (one valley) and at Γ (one valley, 0.05 eV lower).", "The sums count the calculated bands' states within 1.2 eV of the band edges, with BoltzTraP2's limit on the Fermi function's argument (fd._FD_XMAX) set to 60. For the second set, our script finds the mean squared velocity at each energy in bins of 0.005 meV, on up to eight randomly shifted k-meshes.", "BoltzTraP2 interpolated the bands from 476 k-points that symmetry leaves distinct, and misses further points near the edges by about 1 meV. The crystal's lattice planes lie up to 8.2 Å apart, so each k-point near a band edge was put on a line of 12 across the zone, at right angles to those planes. As a check, the sums were repeated with lines of half as many, and with a Fourier series that is smoother from one line to the next, each time with other random shifts. That changes the given tables of Seebeck coefficients and conductivities by 1% or less, with a coefficient's size taken as at least 86 μV/K and at most 500.", "The highest power factor is sought among the dopings of 10¹⁷ to 10²¹ per cm³ that give the coefficient the carriers' own sign, and leave the Fermi level within 0.5 eV of the gap. At 900 K it is still rising at one of those limits.", "The remaining notes are on the crystal's structure and ground state.", "Its volume ends 7% larger and its cell's c ends 7% longer than in the measured structure from which it began, which is beyond the usual error."]}, "run_times": {"this_property": ["VASP, r²SCAN single point, 2 runs (6 atoms): 37 s (75 k-points, light settings) and 61 s (144 k-points) on 4 vCPUs (Intel Xeon).", "VASP, r²SCAN single point with band energies (6 atoms, 64 k-points, bands at 77 k-points): 1.8 min on 4 vCPUs (Intel Xeon).", "VASP, r²SCAN+SOC single point with band energies, 5 runs (6 atoms, 64 k-points): from 9.3 min (bands at 40 k-points) to 30 min (bands at 131 k-points) on 4 vCPUs, summing to 1.7 h.", "BoltzTraP2, band interpolation and Boltzmann transport, 3 runs (6 atoms, 10 bands): from 15 s to 16 s (both of those: 476 irreducible k-points) on 4 vCPUs (AMD EPYC), summing to 46 s.", "BoltzTraP2, band interpolation and search for valleys (6 atoms, 10 bands, 162 irreducible k-points): 2 s on 4 vCPUs (Intel Xeon).", "Together these used 7.3 vCPU-hours."]}}